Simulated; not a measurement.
{"formula": "ZnGeAs2", "space_group": "I-42d", "property": "the elastic constants, and the bulk, shear and Young's moduli", "method": {"name": "small strains, starting from the crystal as relaxed in LAK", "program": "VASP 6.6.1", "run_in": "LAK", "as_run": ["VASP strained the relaxed crystal, in LAK."], "in_general": "The cell is strained slightly along each independent direction, its atoms are relaxed, and the elastic constants are read from the stresses, in the ground state's own method and magnetic order. The moduli are Hill's means for a dense polycrystal at 0 K. They say how a perfect crystal gives at first, and nothing of when it yields or breaks. Our DFT code, VASP or ABINIT gives the forces and stresses, and our own scripts fit the constants to them. Outside our DFT code they also relax the atoms, and they correct VASP's stress for its cutoff."}, "notes": ["VASP strained the relaxed crystal, in LAK."], "caution": "Some of these results are doubtful; see the notes after them.", "structure": {"cell": {"a": 5.774, "c": 11.409}, "sites": [["Zn", "4a", 0, 0, 0], ["Ge", "4b", 0, 0, 0.5], ["As", "8d", 0.2522, 0.25, 0.125]], "relaxed_in": "LAK", "starting_structure": "a measured one from the Crystallography Open Database"}, "values": {"bulk_modulus_in_GPa": null, "shear_modulus_in_GPa": null, "Young's_modulus_in_GPa": null}, "notes_on_the_results": {"notes": ["Stiffness: no reliable result. Two cells with opposite strains lie on average 0.06 meV per atom lower than they would if their stress were linear in the strain, so the stresses give no reliable elastic constants. That happens where the atoms are about to shift off their places, and any strain of that kind tips them.", "A linear fit to the stresses all the same gives, in GPa, C₁₁ = 99.8, C₁₂ = 44.6, C₁₃ = 41.4, C₃₃ = 99.7, C₄₄ = 54.1, C₆₆ = 53.3 (atoms relaxed under strains of about 1%, x along a and y in the plane of a and b). Hill's mean of those gives a bulk modulus of 61.6 GPa and a shear modulus of 41.8 GPa. These numbers may be far off, and don't count as results."]}, "run_times": {"this_calculation": ["The learned potential PET-OMat, finite-difference Hessian to precondition DFT's relaxation, 5 runs (8 atoms): 8 to 9 s each on 4 vCPUs (Intel Xeon), summing to 44 s.", "VASP, LAK relaxation in a fixed cell for the elastic constants, 5 runs (8 atoms, 245 k-points): from 84 s (1 step) to 20 min (12 steps) on 16 vCPUs, summing to 54 min.", "Together these used 14 vCPU-hours."]}}